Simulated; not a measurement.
{"formula": "FeZr3F15", "space_group": "R-3c", "property": "phonon spectrum", "method": {"name": "harmonic phonons by finite displacements in r²SCAN+U", "program": "The DFT code for the forces and phonopy 4.13 for the interpolation, with our own scripts for the force constants and sums", "known_error": "In our tests of r²SCAN on magnetic insulators, mostly with a U, the highest optical frequency at Γ, without any longitudinal shift, was typically 1% from the measured one and at worst 35% (17 crystals), and the entropy, which lacks the spins' part, up to 22% too low (4)."}, "notes": ["The force constants are from frozen waves at 4 distinct wavevectors, on a superlattice that is at least 15 Å across.", "The LO–TO splitting is from Born charges and ε∞ found by perturbation theory with PBEsol+U, on the crystal as relaxed in PBEsol+U, with a U of 3.5 eV on Fe, so the longitudinal modes and the highest frequency are less sure than the rest.", "The sums over the modes are given whether or not the crystal survives to each temperature, and leave out anharmonicity, thermal expansion and the spins' part.", "An instability between the calculated wavevectors could be missed, as could a weak one to a uniform strain.", "The Debye temperature is that of a Debye spectrum with the same mean frequency, and can lie far from the usual one, which rests on the sound waves.", "The dispersion's lines are in the reciprocal axes of the conventional cell, and run from Γ up to the wave that doubles the primitive cell. A point with * is interpolated, which is least sure for the lowest branches, and can make a real mode imaginary. At ζ = 0 the longitudinal modes have their shift for that direction. Only the lowest and the highest modes are listed, and … stands for the rest.", "Wavevectors q are in the reciprocal axes of the conventional cell. After ≡ comes the shortest equivalent one.", "The remaining notes are on the crystal's structure and ground state.", "In our tests on five chlorides and bromides, the gap in r²SCAN with a U was up to 1.5 eV too narrow. We have tested no fluoride, whose gap may be several eV too narrow.", "r²SCAN+U can choose the wrong magnetic order, or give one to a crystal that really has none."], "caution": "The crystal's structure or ground state is in some doubt; see the notes after the results.", "values": {"has_imaginary_modes": false, "highest_frequency_cm-1": 654, "optical_frequencies_at_gamma_cm-1": [68, 78, 78, 92, 92, 93, 96, 96, 121, 121, 125, 127, 136, 136, 136, 143, 143, 145, 146, 166, 166, 179, 179, 200, 203, 206, 206, 206, 210, 210, 210, 214, 214, 215, 218, 221, 230, 230, 235, 235, 245, 245, 245, 247, 247, 247, 251, 258, 260, 260, 260, 260, 264, 269, 269, 278, 278, 305, 305, 305, 306, 318, 318, 321, 325, 325, 328, 328, 343, 359, 359, 360, 362, 362, 377, 377, 387, 387, 388, 393, 397, 397, 400, 400, 407, 417, 421, 421, 431, 431, 433, 437, 437, 446, 447, 447, 455, 461, 461, 466, 471, 471, 473, 482, 531, 566, 607, 607, 630, 648, 648], "frequencies_at_zone_boundary_cm-1": {"q = (0, 1/2, 1) ≡ (1/2, 1/2, 0)": [31, 69, 83, 83, 102, 105, 114, 116, 123, 126, 127, 127, 134, 134, 138, 140, 140, 143, 146, 147, 156, 158, 161, 173, 175, 176, 188, 190, 191, 195, 196, 202, 203, 207, 208, 218, 218, 219, 223, 226, 228, 229, 243, 245, 248, 250, 254, 256, 257, 265, 267, 268, 278, 278, 282, 284, 285, 289, 290, 291, 294, 298, 302, 304, 308, 309, 311, 317, 319, 320, 337, 344, 346, 358, 359, 371, 371, 371, 375, 377, 378, 383, 384, 386, 390, 391, 393, 398, 402, 403, 418, 421, 426, 429, 430, 430, 434, 440, 448, 459, 462, 470, 472, 473, 473, 478, 562, 574, 628, 629, 641, 646, 650, 650], "q = (1/2, 0, 1/2)": [57, 57, 71, 71, 87, 87, 89, 89, 106, 106, 118, 118, 124, 124, 136, 136, 145, 145, 153, 153, 162, 162, 172, 172, 179, 179, 184, 184, 196, 196, 203, 203, 206, 206, 217, 217, 222, 222, 229, 229, 231, 231, 235, 235, 236, 236, 249, 249, 254, 254, 258, 258, 267, 267, 279, 279, 289, 289, 292, 292, 298, 298, 303, 303, 308, 308, 326, 326, 330, 330, 339, 339, 354, 354, 365, 365, 370, 370, 379, 379, 385, 385, 390, 390, 395, 395, 396, 396, 420, 420, 426, 426, 427, 427, 433, 433, 440, 440, 456, 456, 462, 462, 470, 470, 474, 474, 562, 562, 627, 627, 634, 634, 645, 645], "q = (0, 0, 3/2) ≡ (0, 1, 1/2)": [92, 92, 109, 109, 109, 109, 123, 123, 127, 127, 127, 127, 139, 139, 139, 139, 140, 140, 159, 159, 159, 159, 161, 161, 182, 182, 182, 182, 190, 190, 202, 202, 202, 202, 211, 211, 215, 215, 215, 215, 242, 242, 242, 242, 253, 253, 267, 267, 268, 268, 268, 268, 278, 278, 278, 278, 280, 280, 286, 286, 291, 291, 291, 291, 311, 311, 323, 323, 323, 323, 337, 337, 356, 356, 357, 357, 357, 357, 383, 383, 383, 383, 384, 384, 395, 395, 395, 395, 401, 401, 408, 408, 408, 408, 432, 432, 445, 445, 445, 445, 472, 472, 472, 472, 473, 473, 573, 573, 643, 643, 643, 643, 654, 654]}, "dispersion_cm-1": {"(ζ, 0, 0)": {"ζ = 0": [0, 0, 0, 68, 78, 78, 92, 92, 93, 96, 96, 121, 121, 125, 127, 136, 136, 136, 143, 145, 146, "…", 607, 607, 630, 639, 648, 648], "ζ = 3/4*": [54, 80, 83, 84, 103, 105, 111, 113, 119, 119, 124, 128, 131, 135, 138, "…", 626, 629, 641, 644, 651, 651], "ζ = 3/2": [31, 69, 83, 83, 102, 105, 114, 116, 123, 126, 127, 127, 134, 134, 138, 140, "…", 629, 641, 646, 650, 650]}, "(ζ, ζ, 0)": {"ζ = 0": [0, 0, 0, 68, 78, 78, 92, 92, 93, 96, 96, 121, 121, 125, 127, 136, 136, 136, 143, 145, 146, "…", 607, 607, 630, 639, 648, 648], "ζ = 1/3*": [36, 55, 83, 89, 91, 92, 101, 108, 112, 118, 124, 125, 126, 133, 134, 134, "…", 630, 632, 640, 651, 652], "ζ = 1/2": [31, 69, 83, 83, 102, 105, 114, 116, 123, 126, 127, 127, 134, 134, 138, 140, "…", 629, 641, 646, 650, 650]}, "(0, 0, ζ)": {"ζ = 0": [0, 0, 0, 68, 78, 78, 92, 92, 93, 96, 96, 121, 121, 125, 127, 136, 136, 136, 143, 143, 145, 146, 166, 166, "…", 566, 607, 607, 630, 647, 648, 648], "ζ = 3/4*": [66, 82, 84, 84, 97, 97, 105, 105, 109, 116, 116, 119, 119, 120, 133, 133, 142, 143, 158, 158, 165, 165, 166, "…", 570, 623, 623, 643, 644, 644, 647], "ζ = 3/2": [93, 93, 109, 109, 109, 109, 123, 123, 127, 127, 127, 127, 139, 139, 139, 139, 141, 141, 159, 159, 159, 159, 161, 161, 182, 182, 182, 182, 190, 190, 202, 202, 202, 202, 211, 211, 215, 215, 215, 215, 242, 242, 242, 242, 253, 253, "…", 472, 472, 472, 472, 473, 473, 573, 573, 643, 643, 643, 643, 654, 654]}}, "density_of_states": {"bin_width_cm-1": 40, "percent_of_modes": [0, 2, 7, 9, 9, 11, 11, 10, 6, 12, 8, 8, 0, 0, 1, 3, 3]}, "mean_frequency_cm-1": 300, "mean_frequency_by_element_cm-1": {"Fe": 274, "Zr": 251, "F": 311}, "debye_temperature_of_the_mean_frequency_K": 575, "widest_gap_cm-1": 49, "branch_groups": [{"branches": 106, "range_cm-1": [0, 482], "kinetic_energy_percent": {"F": 78, "Zr": 17}}, {"branches": 2, "range_cm-1": [531, 577], "kinetic_energy_percent": {"F": 95}}, {"branches": 6, "range_cm-1": [607, 654], "kinetic_energy_percent": {"F": 92}}], "zero_point_energy_meV_per_atom": 55.8, "vibrational_free_energy_meV_per_atom": {"50 K": 56, "100 K": 54, "200 K": 44, "298 K": 27, "600 K": -67, "1000 K": -248}, "vibrational_entropy_J_per_K_mol_atoms": {"50 K": 1.1, "100 K": 4.8, "200 K": 13.8, "298 K": 21.3, "600 K": 37.0, "1000 K": 49.4}, "isochoric_heat_capacity_J_per_K_mol_atoms": {"50 K": 2.7, "100 K": 8.7, "200 K": 17.0, "298 K": 20.6, "600 K": 23.7, "1000 K": 24.5}, "isochoric_specific_heat_at_298_K_J_per_g_K": 0.637, "mean_on_site_force_constant_N_per_m": {"Fe": 292, "Zr": 418, "F": 132}, "rms_displacement_along_one_axis_at_298_K_Å": {"Fe": 0.068, "Zr": 0.06, "F": 0.103}, "rms_displacement_along_one_axis_at_0_K_Å": {"Fe": 0.038, "Zr": 0.032, "F": 0.062}, "rms_displacement_by_axis_at_298_K_Å": {"Fe": {"c": 0.074, "perpendicular to c": 0.065}, "Zr": {"c": 0.055, "perpendicular to c": 0.063}, "F": {"c": 0.101, "perpendicular to c": 0.104}}}, "structure": {"cell": {"a": 11.95, "c": 11.059}, "sites": [["Fe", "6a", 0, 0, 0.25], ["Zr", "18e", 0.432, 0, 0.25], ["F", "18e", 0.7077, 0, 0.25], ["F", "36f", 0.0579, 0.4808, 0.6227], ["F", "36f", 0.0734, 0.155, 0.1486]], "relaxed_in": "r²SCAN+U (U = 2.5 eV on Fe)", "starting_structure": "a guess, made by putting other elements into another crystal's structure, and relaxing or resizing it with learned potentials"}, "ground_state": {"method": "r²SCAN+U", "program": "dft", "energy_above_hull_meV_per_atom": 5, "magnetic_order": "ferromagnetic", "kind_of_order_is_decided_in_this_method": false}, "notes_on_the_results": {"notes": ["The optical frequencies at Γ are without the shift of the longitudinal modes, which takes none above the highest.", "The zone's boundary is listed only where a wave doubles the cell. The softest mode there has 69% of its kinetic energy on F and 23% on Zr. F moves furthest.", "The forces are those of its calculated ferromagnetic order at 0 K.", "The remaining notes are on the crystal's structure and ground state.", "The magnetic order is undecided, since the lowest states are too close to rank with confidence."]}, "run_times": {"this_property": ["r²SCAN+U single point (38 atoms, 24 k-points, spin-polarised): 39 s on 4 vCPUs (AMD EPYC).", "r²SCAN+U single point, 91 runs (spin-polarised): from 27 s (38 atoms, 24 k-points) to 1.9 min (76 atoms, 12 k-points) on 16 vCPUs, summing to 82 min.", "PBEsol+U single point (38 atoms, 3×3×3 k-mesh, spin-polarised): 20 s on 4 vCPUs (AMD EPYC).", "PBEsol+U single point (38 atoms, 100 k-points, spin-polarised): 15 s on 16 vCPUs (AMD EPYC).", "PBEsol+U relaxation (38 atoms, 3×3×3 k-mesh, spin-polarised, 5 steps): 14 s on 16 vCPUs (AMD EPYC).", "PBEsol+U single point with band energies, 2 runs (38 atoms, 100 k-points, spin-polarised): 28 s (bands at 30 k-points) and 29 s (bands at 25 k-points) on 16 vCPUs (AMD EPYC).", "PBEsol+U DFPT permittivity and Born charges with their ground state (38 atoms, 3×3×3 k-mesh, further k-points of its own for the field's response, spin-polarised): 53 s on 16 vCPUs (AMD EPYC).", "phonopy, phonon spectrum and thermal properties from given force constants (38 atoms): 8 s on 4 vCPUs (AMD EPYC).", "phonopy, phonon density of states from given force constants (38 atoms): 4 s on 4 vCPUs (AMD EPYC).", "phonopy, phonon dispersion from given force constants (38 atoms): 2 s on 4 vCPUs (AMD EPYC).", "Together these used 23 vCPU-hours."]}}